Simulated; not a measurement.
{"formula": "Ga2TeS2", "space_group": "I4_1md", "property": "point defect", "of": {"defect": "S vacancy"}, "method": {"name": "DD-RSH-CAM supercell at one k-point, with the atoms held where r²SCAN+rVV10 left them after a search in PBEsol, and corrected for its size", "program": "VASP 6.6.1, with our DFT code for the band gap and the permittivities, and pydefect 0.10.1 for the correction", "known_error": "Seven anion vacancies' levels were 0.2 eV from measured ones on average."}, "notes": ["Charges from +2 to −4 were calculated, in a supercell of 50 atoms whose images lie 10.1 Å apart. There, at one mean-value k-point, away from Γ, VASP relaxed 19 defect structures with PBEsol, and then, with r²SCAN+rVV10, the best at each charge that the defect held. A relaxation stops, often at its first step in the second functional, once it is predicted to gain under 4 meV more in the first or 8 meV in the second, and that gain is counted. One that runs out of steps may have up to 50 meV left. The size correction (after Kumagai and Oba) uses a static permittivity of 7.4 to 9.1 by axis.", "VASP then ran DD-RSH-CAM on seven of the defect's structures and on the perfect cell, with the atoms held. Those are the states that were stable in r²SCAN or might become so, and the hybrid hasn't tested any other charge. The valence-band top is the perfect cell's highest level, moved by r²SCAN's step from its k-point to the true top, and the gap of 3.5 eV is DD-RSH-CAM's by our DFT code. These values leave out spin–orbit coupling, which narrows the ground state's gap by 0.12 eV. DD-RSH-CAM's share of exact exchange falls from 100% at short range to 17% at long range, which is the inverse of the crystal's electronic permittivity, and is half way between at 0.4 Å.", "The remaining notes are on the crystal's structure and ground state.", "The gap in r²SCAN+rVV10 is typically 20 to 30% too narrow, by our tests.", "With spin–orbit coupling a gap in r²SCAN+rVV10 is usually too narrow, so it needn't be nearer the real one than the gap without."], "caution": "Some of these results are doubtful; see the notes after them.", "values": {"host_band_gap_eV": 3.48, "stable_charges": [2, 0, -1, -2], "transition_levels": [{"charges": "+2/0", "above_valence_band_eV": 0.78, "below_conduction_band_eV": 2.7}, {"charges": "0/-1", "above_valence_band_eV": 2.35, "below_conduction_band_eV": 1.13}, {"charges": "-1/-2", "above_valence_band_eV": 2.49, "below_conduction_band_eV": 0.99}]}, "structure": {"cell": {"a": 7.079, "c": 10.117}, "sites": [["Ga", "8b", 0, 0.2222, 0], ["Te", "4a", 0, 0, 0.5883], ["S", "8b", 0, 0.2579, 0.2248]], "relaxed_in": "r²SCAN+rVV10", "starting_structure": "a calculated one from the Materials Project"}, "ground_state": {"method": "r²SCAN+rVV10", "program": "our DFT code", "energy_above_hull_meV_per_atom": 0, "magnetic_order": "none"}, "notes_on_the_results": {"notes": ["As the Fermi level rises through the gap, the defect's charge goes from +2 to 0, then −1, then −2. (+2/0) lies 0.78 eV above the valence-band top and 2.70 eV below the conduction-band bottom. It takes more than one electron at once (negative U), and there the charge +1 lies 1.10 eV higher. (0/−1) lies 2.35 eV above the valence-band top and 1.13 eV below the conduction-band bottom. (−1/−2) lies 2.49 eV above the valence-band top and 0.99 eV below the conduction-band bottom.", "Counting from the valence-band top, the study from r²SCAN+rVV10's energies, in HSE06's gap of 3.0 eV, has (+2/0) at 0.44 eV; (0/−1) at 1.96 eV; (−1/−2) at 2.13 eV. That puts (+2/0) 2.58 eV, (0/−1) 1.06 eV and (−1/−2) 0.88 eV below HSE06's conduction-band bottom.", "At a charge of +2, its 3 nearest Ga (at first 2.29 to 2.34 Å away) move by 0.6 to 0.9 Å outwards. At a charge of 0, its 3 nearest Ga (at first 2.29 to 2.34 Å away) move by up to 0.7 Å outwards and 0.5 Å inwards. At a charge of −1, with one unpaired electron and 79% of the atoms' spin on two Ga and two Te, its 3 nearest Ga (at first 2.29 to 2.34 Å away) move by 0.2 to 0.6 Å inwards. At a charge of −2, its 3 nearest Ga (at first 2.29 to 2.34 Å away) move by 0.3 to 0.7 Å inwards.", "The charge −1 is stable by only 0.07 eV, which is within this method's error, so it may not be stable at all."]}, "run_times": {"this_property": ["Our DFT code, r²SCAN DFPT permittivity and Born charges with their ground state (10 atoms, 75 k-points, further k-points of its own for the field's response): 14 s on 16 vCPUs (AMD EPYC).", "Our DFT code, RPA@r²SCAN dielectric matrix at one q-point with its ground state (10 atoms, 4 k-points, 1,058 empty bands, 150 eV screening cutoff): 38 s on 16 vCPUs (AMD EPYC).", "Our DFT code, DD-RSH-CAM single point (10 atoms, 75 k-points): 79 s on 16 vCPUs (AMD EPYC).", "Our DFT code, DD-RSH-CAM's screened stand-in single point with band energies (10 atoms, 75 k-points, bands at 2 k-points): 1.7 min on 16 vCPUs (AMD EPYC).", "Our DFT code, r²SCAN single point, 2 runs (10 atoms): 7 s (75 k-points) and 13 s (144 k-points) on 4 vCPUs.", "Our DFT code, r²SCAN single point with band energies, 3 runs (10 atoms, 75 k-points): from 12 s (bands at 4 k-points) to 16 s (bands at 43 k-points) on 4 vCPUs, summing to 42 s.", "Our DFT code, HSE06 single point with band energies (10 atoms, 75 k-points, bands at 2 k-points): 81 s on 16 vCPUs (AMD EPYC).", "Our DFT code, r²SCAN DFPT Γ-point phonons, permittivity and Born charges with their ground state (10 atoms, 75 k-points, further k-points of its own for the field's response): 33 s on 16 vCPUs (AMD EPYC).", "pydefect, finite-size charge corrections, 28 runs: 2 to 5 s each on 4 vCPUs (AMD EPYC), summing to 84 s.", "Its runs, timed or not, include those on the perfect crystal, and the semilocal search for the defect's structures."]}}